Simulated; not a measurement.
{"material": "amorphous SiO₂/largely crystalline HfO₂ with an oxide layer of 75% Cs and 25% Mg", "family": "dipole layers between amorphous silica and largely crystalline hafnia", "design": {"dopant": "Cs", "codopant": "Mg", "share": 25}, "added_cations_1e14_per_cm2": {"Cs": 5.44, "Mg": 1.81}, "method": "Learned potentials made this structure. NEP89 quenched the two films, and PET-MAD relaxed them, and then, with every mass set to 25 u, melted the middle of the stack at 5000 K, held it at 3200 K for 4.5 ps, cooled it to 1400 K in 9 ps and then to 100 K, and relaxed it. r²SCAN at 500 eV (PAW, Γ point, dipole correction) then relaxed it for up to 12 steps, towards 0.12 eV/Å. Atoms tagged 0 stayed where the potentials put them, and those tagged 2 moved as one body. The undoped stacks' and crystalline oxides' values were calculated beforehand in the DFT code, with the same PAW files. A threshold shift is the vacuum step of a blank, which is the same stack with a layer of HfO₂, less this stack's.", "check_against_measurements": "This method missed its check: for six elements, differences between mean shifts were 0.32 V off, where 0.25 was allowed and predicting no change gives 0.44. That supports a large change's direction, and not its size. The other quantities are unchecked. No measured shift was compared for Cs.", "limits": "There is no silicon channel, gate metal or fixed charge, and the layer was put at the interface by hand. The potentials have no explicit long-range electrostatics. PET-MAD's energies favour large dipoles more than r²SCAN's do, so it probably exaggerates differences between layers. The slab's free faces can set its gap. The melt's height is fixed by an assumed volume for each oxide, which the added thickness mostly repeats.", "note": "This is one small glass. Its step scatters from glass to glass by 0.6 to 1.2 V, depending on the layer, so only the mean of many is a prediction. A state's shares are as the DFT code divides it among the atoms, and another division would give other shares.", "zero_of_the_shifts": "The blank only adds HfO₂ to HfO₂, which should shift nothing, yet its vacuum step lies 0.26 ± 0.05 V from that of the stack with no layer, for an unknown cause. So the zero of these shifts is unsure by about that much, and those from the blank were mostly more negative than the measured ones.", "threshold_shift_of_all_cells_V": {"mean": -1.752, "standard_error": 0.116, "cells": 122, "mean_from_the_stack_with_no_layer": -1.481}, "r2SCAN": {"vacuum_step_hafnia_less_silica_eV": -0.374, "slab_gap_eV": 3.397, "highest_filled_state_shares": {"Si": 0.03, "O": 0.95, "Hf": 0.0, "Cs": 0.02, "Mg": 0.0}, "lowest_empty_state_shares": {"Si": 0.36, "O": 0.55, "Hf": 0.01, "Cs": 0.08, "Mg": 0.01}, "threshold_shift_V": -0.478, "largest_force_left_eV_per_angstrom": 0.189, "dopants": {"Cs": {"effective_coordination_number": 4.78, "oxygen_bond_angstrom": 3.046, "share_of_its_oxygens_on_Si": 0.57, "share_of_its_oxygens_on_Hf": 0.52}, "Mg": {"effective_coordination_number": 3.88, "oxygen_bond_angstrom": 1.954, "share_of_its_oxygens_on_Si": 0.62, "share_of_its_oxygens_on_Hf": 0.38}}, "Si_O_Si_bridges": 44, "oxygens_on_one_Si": 8, "O_O_bonds": 0}, "structure_from_the_learned_potentials": {"cell_angstrom": [10.5, 10.5, 30.0], "elements": "Si O Si O O O O O O Si O O O O Si Si O Si O Si O O O O Si O Si Si O O Si O O Si Si Si O O O Si O Si O O O Si Si Si Si O O O O O O O O O O O Si Si O O Si O O Si O O O O O O O Hf Hf O O Hf O O O Hf O O Hf O Hf O O Hf O Hf O O Hf Hf O O Hf O O Hf O O O O Hf Hf Hf O O O O O Hf O Hf O O O O O O O O Hf Hf O O O Hf Hf Hf O O O O O O Hf Hf O Cs Cs Mg O O O O Cs O Cs Cs Mg Cs", "tags": "0001010000110101000111100111100111110110010100100001100100011101111000111121211111212121212121111122121121212222111221222221121112212212122212221111111111111", "positions_angstrom": [[9.522, 5.212, 6.472], [1.116, 10.161, 7.682], [8.882, 2.516, 6.465], [3.788, 9.888, 11.567], [2.77, 6.05, 5.64], [8.142, 3.113, 12.455], [8.828, 3.955, 5.688], [6.67, 3.954, 9.038], [2.35, 8.626, 5.757], [1.227, 9.735, 6.093], [8.241, 7.668, 12.247], [9.5, 5.387, 12.502], [7.623, 1.512, 6.198], [4.638, 7.956, 10.325], [9.323, 7.994, 6.412], [3.29, 4.333, 9.218], [2.025, 3.406, 5.377], [4.542, 7.228, 8.923], [2.175, 1.933, 7.428], [2.41, 10.298, 10.78], [8.24, 0.979, 10.91], [0.625, 1.714, 9.519], [1.931, 1.176, 11.586], [5.944, 7.46, 8.104], [6.15, 8.318, 6.724], [1.988, 10.144, 17.156], [7.141, 7.942, 13.444], [10.358, 8.299, 9.558], [2.97, 0.397, 9.373], [8.635, 5.38, 7.84], [1.447, 2.0, 5.97], [6.417, 9.815, 10.256], [6.08, 2.31, 10.975], [5.234, 9.191, 11.174], [9.343, 3.98, 11.775], [1.265, 2.49, 10.82], [1.71, 0.561, 5.25], [4.263, 3.092, 9.426], [7.395, 9.12, 14.489], [3.375, 7.465, 6.208], [9.518, 6.581, 5.629], [7.271, 1.789, 11.98], [7.717, 8.217, 6.304], [4.092, 5.73, 9.555], [3.365, 7.484, 7.833], [2.111, 4.739, 6.353], [9.758, 7.005, 12.169], [8.258, 4.146, 8.815], [6.875, 0.624, 7.364], [3.033, 4.495, 7.649], [9.944, 7.774, 7.918], [4.109, 10.257, 15.247], [0.197, 3.097, 11.847], [5.924, 9.937, 6.816], [8.842, 2.826, 8.063], [9.159, 9.236, 10.065], [4.935, 7.755, 5.753], [0.576, 4.932, 6.852], [10.242, 9.147, 5.723], [1.266, 9.173, 10.259], [7.965, 10.264, 9.862], [5.78, 2.666, 9.442], [5.98, 1.523, 8.356], [10.265, 7.02, 10.549], [3.387, 9.485, 16.492], [8.947, 4.285, 10.241], [5.791, 8.708, 12.604], [1.67, 0.915, 8.58], [10.326, 1.927, 6.093], [8.086, 10.448, 8.209], [2.091, 3.824, 10.239], [0.288, 7.605, 13.173], [5.056, 1.121, 21.084], [6.859, 3.92, 18.979], [1.48, 4.675, 24.746], [10.257, 2.542, 20.598], [8.485, 6.12, 23.216], [10.123, 9.219, 18.966], [1.729, 8.888, 20.279], [10.293, 7.8, 20.532], [1.568, 5.306, 17.235], [10.184, 1.211, 19.009], [6.728, 2.284, 22.74], [8.483, 5.099, 19.566], [1.473, 2.231, 24.683], [3.094, 7.935, 16.11], [3.229, 3.527, 24.322], [10.094, 6.458, 19.091], [6.73, 3.534, 24.326], [10.124, 3.944, 19.024], [4.983, 9.925, 24.742], [3.207, 2.522, 20.577], [10.227, 7.527, 22.725], [3.27, 7.596, 20.661], [8.493, 1.128, 21.088], [3.296, 6.507, 19.025], [8.509, 10.364, 19.535], [5.148, 10.447, 19.343], [6.733, 10.254, 22.929], [8.486, 9.932, 24.74], [6.725, 2.55, 20.593], [3.233, 4.998, 22.93], [4.454, 9.546, 17.736], [6.738, 7.766, 20.617], [10.23, 10.253, 22.919], [4.999, 3.602, 20.724], [3.228, 2.277, 22.734], [6.813, 6.399, 19.171], [4.983, 0.868, 23.22], [10.233, 8.781, 24.308], [1.481, 0.865, 23.208], [10.222, 2.281, 22.728], [1.401, 1.09, 21.002], [1.448, 3.625, 20.791], [8.49, 6.399, 21.122], [8.481, 2.239, 24.692], [4.983, 6.116, 23.219], [6.879, 9.199, 19.109], [3.234, 8.779, 24.312], [6.743, 7.532, 22.734], [3.236, 7.525, 22.73], [3.235, 10.25, 22.922], [4.977, 4.677, 24.75], [3.18, 3.896, 19.048], [4.844, 5.184, 17.206], [1.482, 7.484, 24.678], [4.86, 8.885, 20.6], [1.389, 5.089, 19.16], [5.016, 5.047, 19.164], [8.493, 7.488, 24.691], [6.732, 5.005, 22.937], [6.804, 1.184, 19.053], [8.481, 0.872, 23.214], [1.482, 6.111, 23.212], [1.363, 10.499, 19.097], [4.976, 2.234, 24.696], [8.477, 3.654, 20.97], [4.988, 7.485, 24.689], [8.482, 4.682, 24.747], [10.232, 4.998, 22.926], [1.466, 6.415, 21.021], [6.738, 8.782, 24.318], [10.228, 3.528, 24.318], [1.484, 9.925, 24.733], [6.444, 7.653, 16.698], [2.394, 2.626, 16.246], [3.222, 6.272, 17.049], [6.574, 1.163, 13.236], [3.26, 1.017, 19.172], [8.546, 8.895, 20.937], [5.004, 6.362, 21.062], [2.983, 7.265, 13.299], [6.604, 6.58, 14.044], [6.886, 3.679, 15.768], [5.917, 5.211, 11.833], [5.776, 10.229, 14.209], [10.439, 7.829, 16.126]]}, "structure_after_r2SCAN": {"cell_angstrom": [10.5, 10.5, 30.0], "elements": "Si O Si O O O O O O Si O O O O Si Si O Si O Si O O O O Si O Si Si O O Si O O Si Si Si O O O Si O Si O O O Si Si Si Si O O O O O O O O O O O Si Si O O Si O O Si O O O O O O O Hf Hf O O Hf O O O Hf O O Hf O Hf O O Hf O Hf O O Hf Hf O O Hf O O Hf O O O O Hf Hf Hf O O O O O Hf O Hf O O O O O O O O Hf Hf O O O Hf Hf Hf O O O O O O Hf Hf O Cs Cs Mg O O O O Cs O Cs Cs Mg Cs", "tags": "0001010000110101000111100111100111110110010100100001100100011101111000111121211111212121212121111122121121212222111221222221121112212212122212221111111111111", "positions_angstrom": [[9.522, 5.212, 6.472], [1.116, 10.161, 7.682], [8.882, 2.516, 6.465], [3.865, 9.975, 11.556], [2.77, 6.05, 5.64], [8.148, 3.128, 12.419], [8.828, 3.955, 5.688], [6.67, 3.954, 9.038], [2.35, 8.626, 5.757], [1.227, 9.735, 6.093], [8.356, 7.591, 12.111], [9.652, 5.361, 12.5], [7.623, 1.512, 6.198], [4.565, 8.052, 10.262], [9.323, 7.994, 6.412], [3.312, 4.343, 9.221], [2.025, 3.406, 5.377], [4.542, 7.228, 8.923], [2.175, 1.933, 7.428], [2.47, 10.322, 10.759], [8.295, 0.98, 10.88], [0.621, 1.708, 9.506], [1.984, 1.205, 11.555], [5.944, 7.46, 8.104], [6.15, 8.318, 6.724], [2.966, 9.431, 17.442], [7.174, 7.732, 13.232], [10.413, 8.302, 9.555], [2.995, 0.423, 9.344], [8.635, 5.38, 7.84], [1.447, 2.0, 5.97], [6.464, 9.811, 10.194], [6.1, 2.252, 10.978], [5.269, 9.218, 11.11], [9.355, 3.995, 11.755], [1.261, 2.492, 10.797], [1.71, 0.561, 5.25], [4.277, 3.098, 9.458], [7.508, 8.779, 14.401], [3.375, 7.465, 6.208], [9.518, 6.581, 5.629], [7.336, 1.774, 11.96], [7.717, 8.217, 6.304], [4.123, 5.731, 9.576], [3.365, 7.484, 7.833], [2.111, 4.739, 6.353], [9.883, 6.972, 12.145], [8.258, 4.146, 8.815], [6.875, 0.624, 7.364], [3.033, 4.495, 7.649], [9.944, 7.774, 7.918], [4.544, 9.861, 15.297], [0.183, 3.053, 11.826], [5.924, 9.937, 6.816], [8.842, 2.826, 8.063], [9.224, 9.248, 10.052], [4.935, 7.755, 5.753], [0.576, 4.932, 6.852], [10.242, 9.147, 5.723], [1.323, 9.208, 10.246], [8.015, 10.255, 9.851], [5.796, 2.667, 9.454], [5.98, 1.523, 8.356], [10.389, 7.012, 10.518], [4.329, 8.948, 16.624], [8.996, 4.289, 10.214], [5.902, 8.704, 12.487], [1.67, 0.915, 8.58], [10.326, 1.927, 6.093], [8.086, 10.448, 8.209], [2.094, 3.827, 10.23], [0.411, 7.572, 13.156], [6.142, 0.475, 21.195], [7.912, 3.28, 19.143], [2.543, 4.039, 24.892], [11.307, 1.917, 20.752], [9.548, 5.484, 23.362], [11.164, 8.568, 19.152], [2.757, 8.23, 20.494], [11.327, 7.148, 20.705], [2.623, 4.72, 17.392], [11.23, 0.571, 19.176], [7.792, 1.648, 22.886], [9.539, 4.462, 19.709], [2.537, 1.595, 24.829], [4.164, 7.373, 16.293], [4.292, 2.891, 24.468], [11.159, 5.822, 19.242], [7.793, 2.898, 24.472], [11.19, 3.307, 19.172], [6.046, 9.29, 24.888], [4.277, 1.878, 20.728], [11.29, 6.891, 22.871], [4.314, 6.951, 20.822], [9.533, 0.498, 21.229], [4.357, 5.873, 19.174], [9.551, 9.712, 19.694], [6.206, 9.821, 19.407], [7.796, 9.618, 23.075], [9.549, 9.296, 24.886], [7.779, 1.908, 20.751], [4.296, 4.362, 23.076], [5.626, 9.203, 17.603], [7.775, 7.129, 20.73], [11.293, 9.617, 23.065], [6.057, 2.977, 20.874], [4.291, 1.641, 22.88], [7.876, 5.78, 19.274], [6.046, 0.232, 23.366], [11.296, 8.145, 24.454], [2.544, 0.229, 23.354], [11.285, 1.645, 22.875], [2.457, 0.461, 21.172], [2.511, 2.984, 20.931], [9.544, 5.769, 21.253], [9.544, 1.603, 24.838], [6.046, 5.48, 23.365], [7.932, 8.556, 19.207], [4.298, 8.143, 24.458], [7.806, 6.896, 22.88], [4.3, 6.889, 22.876], [4.298, 9.614, 23.068], [6.04, 4.042, 24.896], [4.242, 3.246, 19.192], [5.91, 4.538, 17.357], [2.546, 6.848, 24.824], [5.87, 8.239, 20.602], [2.464, 4.457, 19.33], [6.074, 4.428, 19.315], [9.556, 6.852, 24.837], [7.795, 4.369, 23.083], [7.861, 0.566, 19.158], [9.544, 0.236, 23.36], [2.545, 5.476, 23.358], [2.392, 9.848, 19.348], [6.039, 1.598, 24.842], [9.535, 3.03, 21.119], [6.051, 6.849, 24.835], [9.546, 4.046, 24.893], [11.295, 4.363, 23.072], [2.524, 5.754, 21.162], [7.801, 8.146, 24.464], [11.292, 2.892, 24.464], [2.547, 9.29, 24.879], [7.532, 6.925, 16.537], [3.196, 1.937, 16.572], [4.302, 5.67, 17.186], [6.715, 1.096, 13.238], [4.301, 0.359, 19.341], [9.566, 8.262, 21.091], [6.069, 5.741, 21.2], [3.119, 7.658, 13.512], [6.495, 6.369, 13.635], [7.593, 2.201, 16.435], [4.951, 4.382, 12.738], [6.074, 10.016, 14.133], [11.508, 7.107, 16.517]]}, "run_times": ["melt and quench of 2 cells with the learned potential PET-MAD, 64 runs (157 atoms): 2,923 to 5,324 s each on 4 vCPUs (AMD EPYC, Intel Xeon).", "r²SCAN relaxation, 126 runs (157 atoms): 111 to 1,093 s each on 16 vCPUs (AMD EPYC, Intel Xeon).", "HSE06 single point, 4 runs (157 atoms): 379 to 848 s each on 16 vCPUs (AMD EPYC, Intel Xeon)."]}